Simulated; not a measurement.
{"series": "A film of polar (Pca2₁) ZrO₂ (001), 8 cation planes thick, at the polar bulk's lattice, between two like electrodes, with 1/2 H added for each outermost cation at the top face", "what_changes": "both electrodes", "about": "These values are gathered from the members' own records, and the series may have further members that aren't given here. A pair of members is compared in the methods that have both. The methods disagree on it if two put it in opposite orders, each by more than any stated margin, and it's otherwise too close to tell if one is within that margin. Signs are counted likewise. A percentage is null where the mean size is within the margin. Agreement between methods doesn't show that they're right.", "quantities": [{"quantity": "the electron barrier at the top electrode, with the polarisation pointing towards it, with HSE06's band edges, in eV", "methods_and_checks": ["Each is a shorted, periodic stack at 0 K, relaxed in r²SCAN+rVV10 in VASP from one domain, with interfaces that the learned potential PET-MAD proposed. The other methods are single points on that structure. The electrodes are strained onto the film, by amounts and in cells that can differ between members. An alloy is one ordered arrangement. A stack with an electrode of pure Fe, Co or Ni has collinear spin, and any other has no spin, even if it's magnetic. A barrier is the distance from the Fermi level to the film's band edge, extrapolated to its outermost cations along the straight line of the electrostatic potential at its middle's atoms, whose slope is the field. In a polar (001) fluorite that line is fitted with a tail from each face, which falls to 31% a plane, so its field is the one that the middle would have without the faces' distortions. The values with HSE06's edges are r²SCAN+rVV10's, moved by HSE06's shift of the edge in the film's bulk, so for one bulk their changes are r²SCAN+rVV10's own. These ideal interfaces miss our marks against measured ones, which are rough, oxidised and full of defects. Our 52 barriers with HSE06's edges are a mean of 0.6 eV (28%) off, counting three that we couldn't calculate as wholly wrong, and their changes between electrodes 0.47 eV (94%), with 71% of signs right. In GaN the Fermi level always came out too near the valence band, by up to 1.2 eV. In our own tests, HSE06 in the whole stack differed from its edges alone by a mean of 0.15 eV, and by up to 0.7 (25%). An electrode twice as thick moved two stacks' barriers by up to 0.07 eV (3%), and Quantum ESPRESSO matched VASP's PBEsol barriers to a mean of 0.01 eV (under 1%). Faces of nearly the same energy can have very different barriers, and the search can miss a lower one. Between HfO₂, Hf₀.₅Zr₀.₅O₂ and ZrO₂ on one electrode, beyond the usual shift between those films, 30% of the barriers differed by over 0.25 eV (14% of their mean), and the worst by 2.5 eV, which can reverse the change on switching. So such a difference may come from the face that was found, and not from the film or electrode."], "members": [{"member": "Mo(110)", "note": "Its cell has 80 Å², with an electrode strained by up to 3%. The film is reconstructed at the face that the polarisation points towards, which can move a barrier by several tenths of an eV.", "HSE06's edges on r²SCAN+rVV10's line-up": 1.73}, {"member": "Ti-ended TiN(111)", "note": "Its cell has 80 Å², with an electrode strained by up to 2%. The film is reconstructed at the face that the polarisation points towards, which can move a barrier by several tenths of an eV. It has doubts on spin, carriers that may spill into the film in r²SCAN+rVV10 and a barrier that electrons in the film probably pin.", "HSE06's edges on r²SCAN+rVV10's line-up": 1.06}, {"member": "W(110)", "note": "Its cell has 80 Å², with an electrode strained by up to 3%.", "HSE06's edges on r²SCAN+rVV10's line-up": 2.13}]}, {"quantity": "the electron barrier at the top electrode, with the polarisation pointing towards it, in eV", "methods_and_checks": ["Each is a shorted, periodic stack at 0 K, relaxed in r²SCAN+rVV10 in VASP from one domain, with interfaces that the learned potential PET-MAD proposed. The other methods are single points on that structure. The electrodes are strained onto the film, by amounts and in cells that can differ between members. An alloy is one ordered arrangement. A stack with an electrode of pure Fe, Co or Ni has collinear spin, and any other has no spin, even if it's magnetic. A barrier is the distance from the Fermi level to the film's band edge, extrapolated to its outermost cations along the straight line of the electrostatic potential at its middle's atoms, whose slope is the field. In a polar (001) fluorite that line is fitted with a tail from each face, which falls to 31% a plane, so its field is the one that the middle would have without the faces' distortions. These ideal interfaces miss our marks against measured ones, which are rough, oxidised and full of defects. Our 52 barriers with HSE06's edges are a mean of 0.6 eV (28%) off, counting three that we couldn't calculate as wholly wrong, and their changes between electrodes 0.47 eV (94%), with 71% of signs right. In GaN the Fermi level always came out too near the valence band, by up to 1.2 eV. In our own tests, HSE06 in the whole stack differed from its edges alone by a mean of 0.15 eV, and by up to 0.7 (25%). An electrode twice as thick moved two stacks' barriers by up to 0.07 eV (3%), and Quantum ESPRESSO matched VASP's PBEsol barriers to a mean of 0.01 eV (under 1%). Faces of nearly the same energy can have very different barriers, and the search can miss a lower one. Between HfO₂, Hf₀.₅Zr₀.₅O₂ and ZrO₂ on one electrode, beyond the usual shift between those films, 30% of the barriers differed by over 0.25 eV (14% of their mean), and the worst by 2.5 eV, which can reverse the change on switching. So such a difference may come from the face that was found, and not from the film or electrode."], "members": [{"member": "Mo(110)", "note": "Its cell has 80 Å², with an electrode strained by up to 3%. The film is reconstructed at the face that the polarisation points towards, which can move a barrier by several tenths of an eV.", "r²SCAN+rVV10": 1.32, "PBEsol": 1.11, "LDA": 1.07, "RPBE": 1.16, "TASK": 1.59}, {"member": "Ti-ended TiN(111)", "note": "Its cell has 80 Å², with an electrode strained by up to 2%. The film is reconstructed at the face that the polarisation points towards, which can move a barrier by several tenths of an eV. It has doubts on spin, carriers that may spill into the film in r²SCAN+rVV10 and a barrier that electrons in the film probably pin.", "r²SCAN+rVV10": 0.65, "PBEsol": 0.52, "LDA": 0.5, "RPBE": 0.55, "TASK": 0.84}, {"member": "W(110)", "note": "Its cell has 80 Å², with an electrode strained by up to 3%.", "r²SCAN+rVV10": 1.72, "PBEsol": 1.46, "LDA": 1.41, "RPBE": 1.53, "TASK": 2.04}], "agreement": {"margin": 0.05, "all methods": {"on_each_member's_sign": {"agree": 3, "disagree": 0}, "on_each_pair's_order": {"agree": 3, "disagree": 0}}, "PBEsol against r²SCAN+rVV10": {"on_each_member's_sign": {"agree": 3, "disagree": 0}, "on_each_pair's_order": {"agree": 3, "disagree": 0}, "mean_difference": -0.2, "mean_absolute_difference_as_percent_of_the_mean_size": 16.3, "mean_absolute_difference_in_changes_between_members_as_percent_of_their_mean_size": 12.1}, "LDA against r²SCAN+rVV10": {"on_each_member's_sign": {"agree": 3, "disagree": 0}, "on_each_pair's_order": {"agree": 3, "disagree": 0}, "mean_difference": -0.237, "mean_absolute_difference_as_percent_of_the_mean_size": 19.2, "mean_absolute_difference_in_changes_between_members_as_percent_of_their_mean_size": 15.0}, "RPBE against r²SCAN+rVV10": {"on_each_member's_sign": {"agree": 3, "disagree": 0}, "on_each_pair's_order": {"agree": 3, "disagree": 0}, "mean_difference": -0.15, "mean_absolute_difference_as_percent_of_the_mean_size": 12.2, "mean_absolute_difference_in_changes_between_members_as_percent_of_their_mean_size": 8.4}, "TASK against r²SCAN+rVV10": {"on_each_member's_sign": {"agree": 3, "disagree": 0}, "on_each_pair's_order": {"agree": 3, "disagree": 0}, "mean_difference": 0.26, "mean_absolute_difference_as_percent_of_the_mean_size": 21.1, "mean_absolute_difference_in_changes_between_members_as_percent_of_their_mean_size": 12.1}}}, {"quantity": "the electron barrier at the top electrode, with the polarisation pointing away from it, with HSE06's band edges, in eV", "methods_and_checks": ["Each is a shorted, periodic stack at 0 K, relaxed in r²SCAN+rVV10 in VASP from one domain, with interfaces that the learned potential PET-MAD proposed. The other methods are single points on that structure. The electrodes are strained onto the film, by amounts and in cells that can differ between members. An alloy is one ordered arrangement. A stack with an electrode of pure Fe, Co or Ni has collinear spin, and any other has no spin, even if it's magnetic. A barrier is the distance from the Fermi level to the film's band edge, extrapolated to its outermost cations along the straight line of the electrostatic potential at its middle's atoms, whose slope is the field. In a polar (001) fluorite that line is fitted with a tail from each face, which falls to 31% a plane, so its field is the one that the middle would have without the faces' distortions. The values with HSE06's edges are r²SCAN+rVV10's, moved by HSE06's shift of the edge in the film's bulk, so for one bulk their changes are r²SCAN+rVV10's own. These ideal interfaces miss our marks against measured ones, which are rough, oxidised and full of defects. Our 52 barriers with HSE06's edges are a mean of 0.6 eV (28%) off, counting three that we couldn't calculate as wholly wrong, and their changes between electrodes 0.47 eV (94%), with 71% of signs right. In GaN the Fermi level always came out too near the valence band, by up to 1.2 eV. In our own tests, HSE06 in the whole stack differed from its edges alone by a mean of 0.15 eV, and by up to 0.7 (25%). An electrode twice as thick moved two stacks' barriers by up to 0.07 eV (3%), and Quantum ESPRESSO matched VASP's PBEsol barriers to a mean of 0.01 eV (under 1%). Faces of nearly the same energy can have very different barriers, and the search can miss a lower one. Between HfO₂, Hf₀.₅Zr₀.₅O₂ and ZrO₂ on one electrode, beyond the usual shift between those films, 30% of the barriers differed by over 0.25 eV (14% of their mean), and the worst by 2.5 eV, which can reverse the change on switching. So such a difference may come from the face that was found, and not from the film or electrode."], "members": [{"member": "Mo(110)", "note": "Its cell has 80 Å², with an electrode strained by up to 3%. The film is reconstructed at the face that the polarisation points towards, which can move a barrier by several tenths of an eV.", "HSE06's edges on r²SCAN+rVV10's line-up": 1.97}, {"member": "Ti-ended TiN(111)", "note": "Its cell has 80 Å², with an electrode strained by up to 2%. The film is reconstructed at the face that the polarisation points towards, which can move a barrier by several tenths of an eV. It has doubts on spin, carriers that may spill into the film in r²SCAN+rVV10 and a barrier that electrons in the film probably pin.", "HSE06's edges on r²SCAN+rVV10's line-up": 1.13}, {"member": "W(110)", "note": "Its cell has 80 Å², with an electrode strained by up to 3%.", "HSE06's edges on r²SCAN+rVV10's line-up": 1.97}]}, {"quantity": "the electron barrier at the top electrode, with the polarisation pointing away from it, in eV", "methods_and_checks": ["Each is a shorted, periodic stack at 0 K, relaxed in r²SCAN+rVV10 in VASP from one domain, with interfaces that the learned potential PET-MAD proposed. The other methods are single points on that structure. The electrodes are strained onto the film, by amounts and in cells that can differ between members. An alloy is one ordered arrangement. A stack with an electrode of pure Fe, Co or Ni has collinear spin, and any other has no spin, even if it's magnetic. A barrier is the distance from the Fermi level to the film's band edge, extrapolated to its outermost cations along the straight line of the electrostatic potential at its middle's atoms, whose slope is the field. In a polar (001) fluorite that line is fitted with a tail from each face, which falls to 31% a plane, so its field is the one that the middle would have without the faces' distortions. These ideal interfaces miss our marks against measured ones, which are rough, oxidised and full of defects. Our 52 barriers with HSE06's edges are a mean of 0.6 eV (28%) off, counting three that we couldn't calculate as wholly wrong, and their changes between electrodes 0.47 eV (94%), with 71% of signs right. In GaN the Fermi level always came out too near the valence band, by up to 1.2 eV. In our own tests, HSE06 in the whole stack differed from its edges alone by a mean of 0.15 eV, and by up to 0.7 (25%). An electrode twice as thick moved two stacks' barriers by up to 0.07 eV (3%), and Quantum ESPRESSO matched VASP's PBEsol barriers to a mean of 0.01 eV (under 1%). Faces of nearly the same energy can have very different barriers, and the search can miss a lower one. Between HfO₂, Hf₀.₅Zr₀.₅O₂ and ZrO₂ on one electrode, beyond the usual shift between those films, 30% of the barriers differed by over 0.25 eV (14% of their mean), and the worst by 2.5 eV, which can reverse the change on switching. So such a difference may come from the face that was found, and not from the film or electrode."], "members": [{"member": "Mo(110)", "note": "Its cell has 80 Å², with an electrode strained by up to 3%. The film is reconstructed at the face that the polarisation points towards, which can move a barrier by several tenths of an eV.", "r²SCAN+rVV10": 1.56, "PBEsol": 1.32, "LDA": 1.27, "RPBE": 1.37, "TASK": 1.85}, {"member": "Ti-ended TiN(111)", "note": "Its cell has 80 Å², with an electrode strained by up to 2%. The film is reconstructed at the face that the polarisation points towards, which can move a barrier by several tenths of an eV. It has doubts on spin, carriers that may spill into the film in r²SCAN+rVV10 and a barrier that electrons in the film probably pin.", "r²SCAN+rVV10": 0.72, "PBEsol": 0.61, "LDA": 0.59, "RPBE": 0.62, "TASK": 0.84}, {"member": "W(110)", "note": "Its cell has 80 Å², with an electrode strained by up to 3%.", "r²SCAN+rVV10": 1.56, "PBEsol": 1.3, "LDA": 1.26, "RPBE": 1.35, "TASK": 1.86}], "agreement": {"margin": 0.05, "all methods": {"on_each_member's_sign": {"agree": 3, "disagree": 0}, "on_each_pair's_order": {"agree": 2, "disagree": 0, "too_close_to_tell": 1}}, "PBEsol against r²SCAN+rVV10": {"on_each_member's_sign": {"agree": 3, "disagree": 0}, "on_each_pair's_order": {"agree": 2, "disagree": 0, "too_close_to_tell": 1}, "mean_difference": -0.203, "mean_absolute_difference_as_percent_of_the_mean_size": 15.9, "mean_absolute_difference_in_changes_between_members_as_percent_of_their_mean_size": 17.9}, "LDA against r²SCAN+rVV10": {"on_each_member's_sign": {"agree": 3, "disagree": 0}, "on_each_pair's_order": {"agree": 2, "disagree": 0, "too_close_to_tell": 1}, "mean_difference": -0.24, "mean_absolute_difference_as_percent_of_the_mean_size": 18.8, "mean_absolute_difference_in_changes_between_members_as_percent_of_their_mean_size": 20.2}, "RPBE against r²SCAN+rVV10": {"on_each_member's_sign": {"agree": 3, "disagree": 0}, "on_each_pair's_order": {"agree": 2, "disagree": 0, "too_close_to_tell": 1}, "mean_difference": -0.167, "mean_absolute_difference_as_percent_of_the_mean_size": 13.0, "mean_absolute_difference_in_changes_between_members_as_percent_of_their_mean_size": 13.1}, "TASK against r²SCAN+rVV10": {"on_each_member's_sign": {"agree": 3, "disagree": 0}, "on_each_pair's_order": {"agree": 2, "disagree": 0, "too_close_to_tell": 1}, "mean_difference": 0.237, "mean_absolute_difference_as_percent_of_the_mean_size": 18.5, "mean_absolute_difference_in_changes_between_members_as_percent_of_their_mean_size": 21.4}}}, {"quantity": "the upward polarisation in the film's middle, as a share of the bulk's at the same strain, after relaxing from the upward state", "methods_and_checks": ["Each is a shorted, periodic stack at 0 K, relaxed in r²SCAN+rVV10 in VASP from one domain, with interfaces that the learned potential PET-MAD proposed. The other methods are single points on that structure. The electrodes are strained onto the film, by amounts and in cells that can differ between members. An alloy is one ordered arrangement. A stack with an electrode of pure Fe, Co or Ni has collinear spin, and any other has no spin, even if it's magnetic. The barriers' changes on switching also miss our mark. Eight are a mean of 0.7 eV (130%) from measured ones, which is worse than guessing no change. SrRuO₃'s screening length on BaTiO₃ is 2.1 and 3.4 times two measured ones. An electrode twice as thick moved two stacks' changes by 0.05 eV (14 and 10%). Faces of nearly the same energy can have very different barriers, and the search can miss a lower one. Between HfO₂, Hf₀.₅Zr₀.₅O₂ and ZrO₂ on one electrode, beyond the usual shift between those films, 30% of the barriers differed by over 0.25 eV (14% of their mean), and the worst by 2.5 eV, which can reverse the change on switching. So such a difference may come from the face that was found, and not from the film or electrode."], "members": [{"member": "Mo(110)", "note": "Its cell has 80 Å², with an electrode strained by up to 3%. The film is reconstructed at the face that the polarisation points towards, which can move a barrier by several tenths of an eV.", "r²SCAN+rVV10": 0.97}, {"member": "Ti-ended TiN(111)", "note": "Its cell has 80 Å², with an electrode strained by up to 2%. The film is reconstructed at the face that the polarisation points towards, which can move a barrier by several tenths of an eV. It has doubts on spin, carriers that may spill into the film in r²SCAN+rVV10 and a barrier that electrons in the film probably pin.", "r²SCAN+rVV10": 0.93}, {"member": "W(110)", "note": "Its cell has 80 Å², with an electrode strained by up to 3%.", "r²SCAN+rVV10": 1.02}]}, {"quantity": "the downward polarisation in the film's middle, as a share of the bulk's at the same strain, after relaxing from the downward state", "methods_and_checks": ["Each is a shorted, periodic stack at 0 K, relaxed in r²SCAN+rVV10 in VASP from one domain, with interfaces that the learned potential PET-MAD proposed. The other methods are single points on that structure. The electrodes are strained onto the film, by amounts and in cells that can differ between members. An alloy is one ordered arrangement. A stack with an electrode of pure Fe, Co or Ni has collinear spin, and any other has no spin, even if it's magnetic. The barriers' changes on switching also miss our mark. Eight are a mean of 0.7 eV (130%) from measured ones, which is worse than guessing no change. SrRuO₃'s screening length on BaTiO₃ is 2.1 and 3.4 times two measured ones. An electrode twice as thick moved two stacks' changes by 0.05 eV (14 and 10%). Faces of nearly the same energy can have very different barriers, and the search can miss a lower one. Between HfO₂, Hf₀.₅Zr₀.₅O₂ and ZrO₂ on one electrode, beyond the usual shift between those films, 30% of the barriers differed by over 0.25 eV (14% of their mean), and the worst by 2.5 eV, which can reverse the change on switching. So such a difference may come from the face that was found, and not from the film or electrode."], "members": [{"member": "Mo(110)", "note": "Its cell has 80 Å², with an electrode strained by up to 3%. The film is reconstructed at the face that the polarisation points towards, which can move a barrier by several tenths of an eV.", "r²SCAN+rVV10": 0.96}, {"member": "Ti-ended TiN(111)", "note": "Its cell has 80 Å², with an electrode strained by up to 2%. The film is reconstructed at the face that the polarisation points towards, which can move a barrier by several tenths of an eV. It has doubts on spin, carriers that may spill into the film in r²SCAN+rVV10 and a barrier that electrons in the film probably pin.", "r²SCAN+rVV10": 0.89}, {"member": "W(110)", "note": "Its cell has 80 Å², with an electrode strained by up to 3%.", "r²SCAN+rVV10": 1.06}]}, {"quantity": "the top electrode's electron barrier with the polarisation pointing away from it, less that with it pointing towards it, in eV", "methods_and_checks": ["Each is a shorted, periodic stack at 0 K, relaxed in r²SCAN+rVV10 in VASP from one domain, with interfaces that the learned potential PET-MAD proposed. The other methods are single points on that structure. The electrodes are strained onto the film, by amounts and in cells that can differ between members. An alloy is one ordered arrangement. A stack with an electrode of pure Fe, Co or Ni has collinear spin, and any other has no spin, even if it's magnetic. A barrier is the distance from the Fermi level to the film's band edge, extrapolated to its outermost cations along the straight line of the electrostatic potential at its middle's atoms, whose slope is the field. In a polar (001) fluorite that line is fitted with a tail from each face, which falls to 31% a plane, so its field is the one that the middle would have without the faces' distortions. A cubic electrode on a perovskite starts from one registry in both polarities, and otherwise each polarity has its own lowest interfaces. A change in their bonding can outweigh the imperfect screening, and reverse the sign. The barriers' changes on switching also miss our mark. Eight are a mean of 0.7 eV (130%) from measured ones, which is worse than guessing no change. SrRuO₃'s screening length on BaTiO₃ is 2.1 and 3.4 times two measured ones. An electrode twice as thick moved two stacks' changes by 0.05 eV (14 and 10%). Faces of nearly the same energy can have very different barriers, and the search can miss a lower one. Between HfO₂, Hf₀.₅Zr₀.₅O₂ and ZrO₂ on one electrode, beyond the usual shift between those films, 30% of the barriers differed by over 0.25 eV (14% of their mean), and the worst by 2.5 eV, which can reverse the change on switching. So such a difference may come from the face that was found, and not from the film or electrode."], "members": [{"member": "Mo(110)", "note": "Its cell has 80 Å², with an electrode strained by up to 3%. The film is reconstructed at the face that the polarisation points towards, which can move a barrier by several tenths of an eV.", "r²SCAN+rVV10": 0.24, "PBEsol": 0.21, "LDA": 0.21, "RPBE": 0.2, "TASK": 0.26}, {"member": "Ti-ended TiN(111)", "note": "Its cell has 80 Å², with an electrode strained by up to 2%. The film is reconstructed at the face that the polarisation points towards, which can move a barrier by several tenths of an eV. It has doubts on spin, carriers that may spill into the film in r²SCAN+rVV10 and a barrier that electrons in the film probably pin.", "r²SCAN+rVV10": 0.07, "PBEsol": 0.09, "LDA": 0.09, "RPBE": 0.07, "TASK": 0.0}, {"member": "W(110)", "note": "Its cell has 80 Å², with an electrode strained by up to 3%.", "r²SCAN+rVV10": -0.16, "PBEsol": -0.17, "LDA": -0.16, "RPBE": -0.18, "TASK": -0.18}], "agreement": {"margin": 0.05, "all methods": {"on_each_member's_sign": {"agree": 2, "disagree": 0, "too_close_to_tell": 1}, "on_each_pair's_order": {"agree": 3, "disagree": 0}}, "PBEsol against r²SCAN+rVV10": {"on_each_member's_sign": {"agree": 3, "disagree": 0}, "on_each_pair's_order": {"agree": 3, "disagree": 0}, "mean_difference": -0.00667, "mean_absolute_difference_as_percent_of_the_mean_size": 12.8, "mean_absolute_difference_in_changes_between_members_as_percent_of_their_mean_size": 12.5}, "LDA against r²SCAN+rVV10": {"on_each_member's_sign": {"agree": 3, "disagree": 0}, "on_each_pair's_order": {"agree": 3, "disagree": 0}, "mean_difference": -0.00333, "mean_absolute_difference_as_percent_of_the_mean_size": 10.6, "mean_absolute_difference_in_changes_between_members_as_percent_of_their_mean_size": 12.5}, "RPBE against r²SCAN+rVV10": {"on_each_member's_sign": {"agree": 3, "disagree": 0}, "on_each_pair's_order": {"agree": 3, "disagree": 0}, "mean_difference": -0.02, "mean_absolute_difference_as_percent_of_the_mean_size": 12.8, "mean_absolute_difference_in_changes_between_members_as_percent_of_their_mean_size": 10.0}, "TASK against r²SCAN+rVV10": {"on_each_member's_sign": {"agree": 2, "disagree": 0, "too_close_to_tell": 1}, "on_each_pair's_order": {"agree": 3, "disagree": 0}, "mean_difference": -0.0233, "mean_absolute_difference_as_percent_of_the_mean_size": 23.4, "mean_absolute_difference_in_changes_between_members_as_percent_of_their_mean_size": 22.5}}}, {"quantity": "the top electrode's effective screening length, in Å", "methods_and_checks": ["Each is a shorted, periodic stack at 0 K, relaxed in r²SCAN+rVV10 in VASP from one domain, with interfaces that the learned potential PET-MAD proposed. The other methods are single points on that structure. The electrodes are strained onto the film, by amounts and in cells that can differ between members. An alloy is one ordered arrangement. A stack with an electrode of pure Fe, Co or Ni has collinear spin, and any other has no spin, even if it's magnetic. A barrier is the distance from the Fermi level to the film's band edge, extrapolated to its outermost cations along the straight line of the electrostatic potential at its middle's atoms, whose slope is the field. In a polar (001) fluorite that line is fitted with a tail from each face, which falls to 31% a plane, so its field is the one that the middle would have without the faces' distortions. The effective screening length is ε₀ times the barrier's change on switching, over the displacement field's. A cubic electrode on a perovskite starts from one registry in both polarities, and otherwise each polarity has its own lowest interfaces. A change in their bonding can outweigh the imperfect screening, and reverse the sign. The barriers' changes on switching also miss our mark. Eight are a mean of 0.7 eV (130%) from measured ones, which is worse than guessing no change. SrRuO₃'s screening length on BaTiO₃ is 2.1 and 3.4 times two measured ones. An electrode twice as thick moved two stacks' changes by 0.05 eV (14 and 10%). Faces of nearly the same energy can have very different barriers, and the search can miss a lower one. Between HfO₂, Hf₀.₅Zr₀.₅O₂ and ZrO₂ on one electrode, beyond the usual shift between those films, 30% of the barriers differed by over 0.25 eV (14% of their mean), and the worst by 2.5 eV, which can reverse the change on switching. So such a difference may come from the face that was found, and not from the film or electrode."], "members": [{"member": "Mo(110)", "note": "Its cell has 80 Å², with an electrode strained by up to 3%. The film is reconstructed at the face that the polarisation points towards, which can move a barrier by several tenths of an eV.", "r²SCAN+rVV10": 0.02}, {"member": "Ti-ended TiN(111)", "note": "Its cell has 80 Å², with an electrode strained by up to 2%. The film is reconstructed at the face that the polarisation points towards, which can move a barrier by several tenths of an eV. It has doubts on spin, carriers that may spill into the film in r²SCAN+rVV10 and a barrier that electrons in the film probably pin.", "r²SCAN+rVV10": 0.006}, {"member": "W(110)", "note": "Its cell has 80 Å², with an electrode strained by up to 3%.", "r²SCAN+rVV10": -0.013}]}, {"quantity": "the built-in voltage, as the top's electron barrier less the bottom's at no displacement field, in V", "methods_and_checks": ["Each is a shorted, periodic stack at 0 K, relaxed in r²SCAN+rVV10 in VASP from one domain, with interfaces that the learned potential PET-MAD proposed. The other methods are single points on that structure. The electrodes are strained onto the film, by amounts and in cells that can differ between members. An alloy is one ordered arrangement. A stack with an electrode of pure Fe, Co or Ni has collinear spin, and any other has no spin, even if it's magnetic. A barrier is the distance from the Fermi level to the film's band edge, extrapolated to its outermost cations along the straight line of the electrostatic potential at its middle's atoms, whose slope is the field. In a polar (001) fluorite that line is fitted with a tail from each face, which falls to 31% a plane, so its field is the one that the middle would have without the faces' distortions. The four built-in voltages that we checked against measurements were a mean of 1.3 V (about 190%) off, and two had the wrong sign. Faces of nearly the same energy can have very different barriers, and the search can miss a lower one. Between HfO₂, Hf₀.₅Zr₀.₅O₂ and ZrO₂ on one electrode, beyond the usual shift between those films, 30% of the barriers differed by over 0.25 eV (14% of their mean), and the worst by 2.5 eV, which can reverse the change on switching. So such a difference may come from the face that was found, and not from the film or electrode."], "members": [{"member": "Mo(110)", "note": "Its cell has 80 Å², with an electrode strained by up to 3%. The film is reconstructed at the face that the polarisation points towards, which can move a barrier by several tenths of an eV.", "r²SCAN+rVV10": 0.03, "PBEsol": 0.03, "LDA": 0.03, "RPBE": 0.03, "TASK": 0.02}, {"member": "Ti-ended TiN(111)", "note": "Its cell has 80 Å², with an electrode strained by up to 2%. The film is reconstructed at the face that the polarisation points towards, which can move a barrier by several tenths of an eV. It has doubts on spin, carriers that may spill into the film in r²SCAN+rVV10 and a barrier that electrons in the film probably pin.", "r²SCAN+rVV10": 0.11, "PBEsol": 0.05, "LDA": 0.04, "RPBE": 0.09, "TASK": 0.23}, {"member": "W(110)", "note": "Its cell has 80 Å², with an electrode strained by up to 3%.", "r²SCAN+rVV10": -0.1, "PBEsol": -0.09, "LDA": -0.09, "RPBE": -0.09, "TASK": -0.11}], "agreement": {"margin": 0.05, "all methods": {"on_each_member's_sign": {"agree": 1, "disagree": 0, "too_close_to_tell": 2}, "on_each_pair's_order": {"agree": 2, "disagree": 0, "too_close_to_tell": 1}}, "PBEsol against r²SCAN+rVV10": {"on_each_member's_sign": {"agree": 1, "disagree": 0, "too_close_to_tell": 2}, "on_each_pair's_order": {"agree": 2, "disagree": 0, "too_close_to_tell": 1}, "mean_difference": -0.0167, "mean_absolute_difference_as_percent_of_the_mean_size": 29.2, "mean_absolute_difference_in_changes_between_members_as_percent_of_their_mean_size": 33.3}, "LDA against r²SCAN+rVV10": {"on_each_member's_sign": {"agree": 1, "disagree": 0, "too_close_to_tell": 2}, "on_each_pair's_order": {"agree": 2, "disagree": 0, "too_close_to_tell": 1}, "mean_difference": -0.02, "mean_absolute_difference_as_percent_of_the_mean_size": 33.3, "mean_absolute_difference_in_changes_between_members_as_percent_of_their_mean_size": 38.1}, "RPBE against r²SCAN+rVV10": {"on_each_member's_sign": {"agree": 2, "disagree": 0, "too_close_to_tell": 1}, "on_each_pair's_order": {"agree": 3, "disagree": 0}, "mean_difference": -0.00333, "mean_absolute_difference_as_percent_of_the_mean_size": 12.5, "mean_absolute_difference_in_changes_between_members_as_percent_of_their_mean_size": 14.3}, "TASK against r²SCAN+rVV10": {"on_each_member's_sign": {"agree": 2, "disagree": 0, "too_close_to_tell": 1}, "on_each_pair's_order": {"agree": 3, "disagree": 0}, "mean_difference": 0.0333, "mean_absolute_difference_as_percent_of_the_mean_size": 58.3, "mean_absolute_difference_in_changes_between_members_as_percent_of_their_mean_size": 61.9}}}, {"quantity": "the energy polarised upwards less downwards, in J/m²", "methods_and_checks": ["Each is a shorted, periodic stack at 0 K, relaxed in r²SCAN+rVV10 in VASP from one domain, with interfaces that the learned potential PET-MAD proposed. The other methods are single points on that structure. The electrodes are strained onto the film, by amounts and in cells that can differ between members. An alloy is one ordered arrangement. A stack with an electrode of pure Fe, Co or Ni has collinear spin, and any other has no spin, even if it's magnetic. These energies have no measured values to be checked against. Faces of nearly the same energy can have very different barriers, and the search can miss a lower one. Between HfO₂, Hf₀.₅Zr₀.₅O₂ and ZrO₂ on one electrode, beyond the usual shift between those films, 30% of the barriers differed by over 0.25 eV (14% of their mean), and the worst by 2.5 eV, which can reverse the change on switching. So such a difference may come from the face that was found, and not from the film or electrode."], "members": [{"member": "Mo(110)", "note": "Its cell has 80 Å², with an electrode strained by up to 3%. The film is reconstructed at the face that the polarisation points towards, which can move a barrier by several tenths of an eV.", "r²SCAN+rVV10": -0.13, "PBEsol": -0.14, "LDA": -0.14, "RPBE": -0.12}, {"member": "Ti-ended TiN(111)", "note": "Its cell has 80 Å², with an electrode strained by up to 2%. The film is reconstructed at the face that the polarisation points towards, which can move a barrier by several tenths of an eV. It has doubts on spin, carriers that may spill into the film in r²SCAN+rVV10 and a barrier that electrons in the film probably pin.", "r²SCAN+rVV10": -0.14, "PBEsol": -0.14, "LDA": -0.13, "RPBE": -0.13}, {"member": "W(110)", "note": "Its cell has 80 Å², with an electrode strained by up to 3%.", "r²SCAN+rVV10": -0.11, "PBEsol": -0.09, "LDA": -0.1, "RPBE": -0.1}], "agreement": {"margin": 0.03, "all methods": {"on_each_member's_sign": {"agree": 3, "disagree": 0}, "on_each_pair's_order": {"agree": 0, "disagree": 0, "too_close_to_tell": 3}}, "PBEsol against r²SCAN+rVV10": {"on_each_member's_sign": {"agree": 3, "disagree": 0}, "on_each_pair's_order": {"agree": 0, "disagree": 0, "too_close_to_tell": 3}, "mean_difference": 0.00333, "mean_absolute_difference_as_percent_of_the_mean_size": 7.9, "mean_absolute_difference_in_changes_between_members_as_percent_of_their_mean_size": null}, "LDA against r²SCAN+rVV10": {"on_each_member's_sign": {"agree": 3, "disagree": 0}, "on_each_pair's_order": {"agree": 0, "disagree": 0, "too_close_to_tell": 3}, "mean_difference": 0.00333, "mean_absolute_difference_as_percent_of_the_mean_size": 7.9, "mean_absolute_difference_in_changes_between_members_as_percent_of_their_mean_size": null}, "RPBE against r²SCAN+rVV10": {"on_each_member's_sign": {"agree": 3, "disagree": 0}, "on_each_pair's_order": {"agree": 0, "disagree": 0, "too_close_to_tell": 3}, "mean_difference": 0.01, "mean_absolute_difference_as_percent_of_the_mean_size": 7.9, "mean_absolute_difference_in_changes_between_members_as_percent_of_their_mean_size": null}}}, {"quantity": "the energy of the change, with the film polarised upwards, in eV for each atom or OH added, removed or replaced, against the gases' molecules", "methods_and_checks": ["Each is a shorted, periodic stack at 0 K, relaxed in r²SCAN+rVV10 in VASP from one domain, with interfaces that the learned potential PET-MAD proposed. The other methods are single points on that structure. The electrodes are strained onto the film, by amounts and in cells that can differ between members. An alloy is one ordered arrangement. A stack with an electrode of pure Fe, Co or Ni has collinear spin, and any other has no spin, even if it's magnetic. These energies have no measured values to be checked against. Faces of nearly the same energy can have very different barriers, and the search can miss a lower one. Between HfO₂, Hf₀.₅Zr₀.₅O₂ and ZrO₂ on one electrode, beyond the usual shift between those films, 30% of the barriers differed by over 0.25 eV (14% of their mean), and the worst by 2.5 eV, which can reverse the change on switching. So such a difference may come from the face that was found, and not from the film or electrode."], "members": [{"member": "Mo(110)", "note": "Its cell has 80 Å², with an electrode strained by up to 3%. The film is reconstructed at the face that the polarisation points towards, which can move a barrier by several tenths of an eV.", "r²SCAN+rVV10": -0.66, "PBEsol": -0.71, "LDA": -0.87, "RPBE": -0.38}, {"member": "Ti-ended TiN(111)", "note": "Its cell has 80 Å², with an electrode strained by up to 2%. The film is reconstructed at the face that the polarisation points towards, which can move a barrier by several tenths of an eV. It has doubts on spin, carriers that may spill into the film in r²SCAN+rVV10 and a barrier that electrons in the film probably pin.", "r²SCAN+rVV10": -0.93, "PBEsol": -1.0, "LDA": -1.18, "RPBE": -0.65}, {"member": "W(110)", "note": "Its cell has 80 Å², with an electrode strained by up to 3%.", "r²SCAN+rVV10": -0.7, "PBEsol": -0.7, "LDA": -0.85, "RPBE": -0.41}], "agreement": {"margin": 0.05, "all methods": {"on_each_member's_sign": {"agree": 3, "disagree": 0}, "on_each_pair's_order": {"agree": 2, "disagree": 0, "too_close_to_tell": 1}}, "PBEsol against r²SCAN+rVV10": {"on_each_member's_sign": {"agree": 3, "disagree": 0}, "on_each_pair's_order": {"agree": 2, "disagree": 0, "too_close_to_tell": 1}, "mean_difference": -0.04, "mean_absolute_difference_as_percent_of_the_mean_size": 5.2, "mean_absolute_difference_in_changes_between_members_as_percent_of_their_mean_size": 25.9}, "LDA against r²SCAN+rVV10": {"on_each_member's_sign": {"agree": 3, "disagree": 0}, "on_each_pair's_order": {"agree": 2, "disagree": 0, "too_close_to_tell": 1}, "mean_difference": -0.203, "mean_absolute_difference_as_percent_of_the_mean_size": 26.6, "mean_absolute_difference_in_changes_between_members_as_percent_of_their_mean_size": 37.0}, "RPBE against r²SCAN+rVV10": {"on_each_member's_sign": {"agree": 3, "disagree": 0}, "on_each_pair's_order": {"agree": 2, "disagree": 0, "too_close_to_tell": 1}, "mean_difference": 0.283, "mean_absolute_difference_as_percent_of_the_mean_size": 37.1, "mean_absolute_difference_in_changes_between_members_as_percent_of_their_mean_size": 3.7}}}, {"quantity": "the energy of the change, with the film polarised downwards, in eV for each atom or OH added, removed or replaced, against the gases' molecules", "methods_and_checks": ["Each is a shorted, periodic stack at 0 K, relaxed in r²SCAN+rVV10 in VASP from one domain, with interfaces that the learned potential PET-MAD proposed. The other methods are single points on that structure. The electrodes are strained onto the film, by amounts and in cells that can differ between members. An alloy is one ordered arrangement. A stack with an electrode of pure Fe, Co or Ni has collinear spin, and any other has no spin, even if it's magnetic. These energies have no measured values to be checked against. Faces of nearly the same energy can have very different barriers, and the search can miss a lower one. Between HfO₂, Hf₀.₅Zr₀.₅O₂ and ZrO₂ on one electrode, beyond the usual shift between those films, 30% of the barriers differed by over 0.25 eV (14% of their mean), and the worst by 2.5 eV, which can reverse the change on switching. So such a difference may come from the face that was found, and not from the film or electrode."], "members": [{"member": "Mo(110)", "note": "Its cell has 80 Å², with an electrode strained by up to 3%. The film is reconstructed at the face that the polarisation points towards, which can move a barrier by several tenths of an eV.", "r²SCAN+rVV10": -0.44, "PBEsol": -0.48, "LDA": -0.63, "RPBE": -0.18}, {"member": "Ti-ended TiN(111)", "note": "Its cell has 80 Å², with an electrode strained by up to 2%. The film is reconstructed at the face that the polarisation points towards, which can move a barrier by several tenths of an eV. It has doubts on spin, carriers that may spill into the film in r²SCAN+rVV10 and a barrier that electrons in the film probably pin.", "r²SCAN+rVV10": -0.7, "PBEsol": -0.76, "LDA": -0.96, "RPBE": -0.44}, {"member": "W(110)", "note": "Its cell has 80 Å², with an electrode strained by up to 3%.", "r²SCAN+rVV10": -0.52, "PBEsol": -0.55, "LDA": -0.69, "RPBE": -0.24}], "agreement": {"margin": 0.05, "all methods": {"on_each_member's_sign": {"agree": 3, "disagree": 0}, "on_each_pair's_order": {"agree": 3, "disagree": 0}}, "PBEsol against r²SCAN+rVV10": {"on_each_member's_sign": {"agree": 3, "disagree": 0}, "on_each_pair's_order": {"agree": 3, "disagree": 0}, "mean_difference": -0.0433, "mean_absolute_difference_as_percent_of_the_mean_size": 7.8, "mean_absolute_difference_in_changes_between_members_as_percent_of_their_mean_size": 11.5}, "LDA against r²SCAN+rVV10": {"on_each_member's_sign": {"agree": 3, "disagree": 0}, "on_each_pair's_order": {"agree": 3, "disagree": 0}, "mean_difference": -0.207, "mean_absolute_difference_as_percent_of_the_mean_size": 37.3, "mean_absolute_difference_in_changes_between_members_as_percent_of_their_mean_size": 34.6}, "RPBE against r²SCAN+rVV10": {"on_each_member's_sign": {"agree": 3, "disagree": 0}, "on_each_pair's_order": {"agree": 3, "disagree": 0}, "mean_difference": 0.267, "mean_absolute_difference_as_percent_of_the_mean_size": 48.2, "mean_absolute_difference_in_changes_between_members_as_percent_of_their_mean_size": 7.7}}}]}